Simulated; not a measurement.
{"formula": "NaHg2F5", "space_group": "Cmcm", "property": "relaxed structure and formation energy", "method": {"name": "r²SCAN", "program": "our DFT code", "known_error": "On oxides and halides in our tests, it missed measured formation enthalpies by 0.07 eV per atom and volumes by 1% on average. Its competing phases and elements may have used any of our builds. Put on one zero, their energies agreed within 0.13 meV per atom in nine of ten, but about one magnetic run in fifty ended in another state."}, "notes": ["A learned potential took the relaxation's first steps, and DFT finished it. No distortion of lower symmetry was looked for, except any that an order of spins or orbitals brings, so the crystal may be unstable against one.", "The values with spin–orbit coupling rest on a further run, with no atom moved. All the others leave it out. In our tests on six compounds, our DFT code and VASP differed by 0.01 eV per atom on average in the coupling's effect on the formation energy.", "The hull is built from a list of measured and predicted phases of these elements, in the same method. Most of those were relaxed by a learned potential and then loosely by DFT, which in a few left the potential's cell as it was.", "A label such as F1 counts that element's sites, in the structure's order.", "The formation energy is relative to bcc Na, solid Hg and F₂ molecules.", "Our list of phases has no other structure of this formula, so none was compared.", "The gap of a halide in r²SCAN is typically 25 to 35% too narrow, by our tests.", "With spin–orbit coupling a gap in r²SCAN is usually too narrow, so it needn't be nearer the real one than the gap without."], "structure": {"cell": {"a": 4.365, "b": 11.677, "c": 11.179}, "sites": [["Na", "4c", 0, 0.1891, 0.25], ["Hg", "8f", 0, 0.1367, 0.5685], ["F", "4c", 0, 0.7729, 0.25], ["F", "8f", 0, 0.051, 0.113], ["F", "8f", 0, 0.2954, 0.0736]], "relaxed_in": "r²SCAN", "before_relaxation": {"source": "a calculated one from the Alexandria database", "space_group": "Cmcm", "cell": {"a": 4.437, "b": 11.893, "c": 11.384}, "sites": [["Na", "4c", 0, 0.1893, 0.25], ["Hg", "8f", 0, 0.1362, 0.568], ["F", "4c", 0, 0.7747, 0.25], ["F", "8f", 0, 0.051, 0.1133], ["F", "8f", 0, 0.2962, 0.0729]]}}, "values": {"formation_energy_eV_per_atom": -1.9, "energy_above_hull_meV_per_atom": 48, "cohesive_energy_eV_per_atom": 2.7, "band_gap_eV": 1.92, "gap_is_direct": false, "least_direct_gap_eV": 2.18, "density_g_per_cm3": 6.05, "volume_Å3_per_atom": 17.81, "magnetic_order": "none", "formation_energy_with_spin_orbit_eV_per_atom": -1.886, "band_gap_with_spin_orbit_eV": 1.81, "least_direct_gap_with_spin_orbit_eV": 2.06, "dimensions_of_bonding": 3, "is_polar": false, "nearest_neighbours_Å": {"Na–F": 2.22, "Hg–F": 2.25}, "neighbours": {"Na": "6 F (2 at 2.22, 2 at 2.33 and 2 at 2.39 Å)", "Hg": "6 F at 2.25 to 2.44 Å", "F1": "2 Hg at 2.29 Å and 2 Na at 2.39 Å", "F2": "1 Na at 2.22 Å and 2 Hg at 2.25 and 2.26 Å", "F3": "3 Hg (2 at 2.32 and 1 at 2.44 Å) and 1 Na at 2.33 Å"}, "shortest_distances_of_other_pairs_Å": {"Hg–Hg": 3.54, "Na–Hg": 3.61}, "lowest_mixture_of_other_formulas": [{"formula": "HgF2", "space_group": "Fm-3m", "share_of_atoms": 0.75, "formation_energy_eV_per_atom": -1.614, "structure_is_from": "the Materials Project"}, {"formula": "NaF", "space_group": "Fm-3m", "share_of_atoms": 0.25, "formation_energy_eV_per_atom": -2.951, "structure_is_from": "the Materials Project"}], "energy_above_that_mixture_meV_per_atom": 48}, "notes_on_the_results": {"notes": ["Through its 6 F, Na shares edges with 6 Hg, and corners with 2 Na (Na–F–Na 132°) and 2 Hg. Through its 6 F, Hg shares edges with 3 Na and 3 Hg, and corners with 1 Na and 3 Hg (Hg–F–Hg 125 to 140°).", "The relaxed crystal is itself among the listed phases, one from Alexandria.", "No moments survive from a start with parallel spins.", "The band gap is indirect, from a point near k = (0.42, 1, 0) to Γ. The least direct gap lies at Γ. Here k is in the reciprocal axes of the conventional cell."]}, "run_times": {"relaxation_and_ground_state": ["The learned potential PET-MAD, first guess at the structure, which DFT may not use (16 atoms): 16 s on 4 vCPUs (Intel Xeon).", "Our DFT code, r²SCAN single point, 3 runs (16 atoms): from 8 s (24 k-points) to 31 s (40 k-points, spin-polarised) on 4 vCPUs (Intel Xeon), summing to 61 s.", "Our DFT code, r²SCAN relaxation (16 atoms, 40 k-points, 6 steps): 19 s on 4 vCPUs (Intel Xeon).", "Our DFT code, r²SCAN single point with band energies (16 atoms, 40 k-points, bands at 56 k-points): 5 s on 16 vCPUs (Intel Xeon).", "Our DFT code, r²SCAN single point with band energies (16 atoms, 40 k-points, bands at 21 k-points): 12 s on 4 vCPUs (Intel Xeon).", "Our DFT code, r²SCAN+SOC single point with band energies, 2 runs (16 atoms, 24 k-points): 10 s (bands at 11 k-points) and 10 s (with a search for the band edges over many further k-points) on 16 vCPUs.", "Together these used 14 vCPU-minutes."]}}